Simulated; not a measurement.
{"material": "amorphous Si₃₇Hf₃₆Al₂₇ oxide", "family": "amorphous high-κ oxides", "design": {"base": "Al", "second": "Hf", "second_percent": 36, "third": "Si", "third_percent": 37, "fourth": null, "fourth_percent": 0, "nitrogen": 0}, "nominal_atomic_percent": {"Al": 9.42, "Hf": 12.57, "O": 65.1, "Si": 12.91}, "method": "One cell of this glass, which learned potentials quenched from the melt and DFT then relaxed. One cell's values scatter about the glass's. Springs kept the hot anions from pairing. So fast a quench leaves more disorder than a real glass has, and the composition may really crystallise or unmix. VASP then calculated the cells in r²SCAN+rVV10 at one k-point, without spin. A cell counts as relaxed if no force is over 0.15 eV/Å. A learned potential proposes how the ions follow a strain or a field, and directions in which it slides are pinned. That can leave one cell's modulus a fifth too high. The moduli are Voigt's averages, an upper bound. Neighbours are counted within 1.32 times the cation's usual distance to its three nearest anions, and their means are over the cations. The mean bond length averages each kind of bond's median. The formation energy is from the elements' crystals and molecules, whose runs had their own cutoff and k-meshes, with no correction. The electrons' responses are plain r²SCAN's. The spectrum is of independent electrons on a finer mesh, with the empty bands raised by HSE06's shift. Tauc's line is fitted where α is 30,000 to 200,000 per cm, and no gap is given where it ends well below the cells' lowest transitions. The index is at 633 nm, from ε∞ in a finite field, with that spectrum's dispersion.", "check_against_measurements": {"summary": "Against measurements on dense films and bulk glasses of oxides and oxynitrides, this method's mean error, and its root-mean-square error in a change, were: density 1% low and 5% (45 cases); Young's modulus 18% low and 21% (29 cases); index 1% high and 3% (34 cases); dielectric constant κ 3% low and 37% (76 cases); Tauc gap 13% low and 23% (31 cases, and 1 with no value). Over amorphous materials of all sorts, they were 1% high and 2% for 50 bond lengths, and 1% high and 13% for 53 coordination numbers. No formation energy or thermal conductivity was compared.", "properties": {"density": {"bar": "met", "least_change_taken_as_resolved": "12%"}, "Young's modulus": {"bar": "missed, with an error in a change of 21% (23% among films), against a bar of 11% and 64% for predicting no change", "least_change_taken_as_resolved": "26%"}, "refractive index": {"bar": "missed, with an error in a change of 4.1% among films, against a bar of 3.5% and 19% for predicting no change", "least_change_taken_as_resolved": "7%"}, "dielectric constant κ": {"bar": "missed, with an error in a change of 37% (45% among films), against a bar of 15% and 90% for predicting no change", "least_change_taken_as_resolved": "57%"}, "Tauc gap": {"bar": "missed, with an error in a change of 23%, against a bar of 9% and 39% for predicting no change", "least_change_taken_as_resolved": "26%"}, "mean bond length": {"bar": "missed, with an error in a change of 2.7% among films, against a bar of 2% and 22% for predicting no change", "least_change_taken_as_resolved": "4%"}, "mean coordination number": {"bar": "missed, with an error in a change of 13% (15% among films), against a bar of 10% and 69% for predicting no change", "least_change_taken_as_resolved": "17%"}}}, "atoms_in_the_cell": {"Al": 10, "Hf": 13, "O": 67, "Si": 13}, "density_g_per_cm3": 5.263, "youngs_modulus_gpa": 107.845, "mean_coordination": 4.833, "mean_bond_length_angstrom": 1.893, "formation_energy_ev_per_atom": -3.266, "bulk_modulus_gpa": 83.42, "shear_modulus_gpa": 41.978, "failures": [], "structure_from_the_learned_potential": {"cubic_cell_side_angstrom": 10.864, "positions_angstrom": {"Al": [[10.569, 0.118, 7.541], [9.04, 9.457, 6.056], [1.386, 3.891, 5.318], [2.134, 6.423, 7.073], [9.066, 7.41, 3.76], [4.209, 0.059, 4.068], [5.67, 2.122, 5.692], [6.9, 5.831, 4.966], [8.985, 2.768, 9.419], [2.3, 7.361, 4.107]], "Hf": [[3.648, 9.176, 1.22], [9.802, 5.856, 6.093], [9.315, 9.248, 1.601], [5.252, 2.84, 2.275], [0.494, 0.622, 0.122], [9.251, 2.108, 5.761], [3.552, 6.257, 1.919], [1.023, 2.761, 8.271], [8.244, 9.307, 9.452], [3.906, 4.151, 8.193], [0.28, 5.68, 1.558], [8.637, 1.931, 1.593], [2.046, 9.412, 8.939]], "O": [[3.146, 2.219, 8.029], [7.605, 5.293, 6.561], [5.512, 9.846, 3.751], [1.113, 9.862, 7.017], [7.239, 7.852, 8.482], [3.592, 6.125, 4.114], [3.168, 10.482, 5.393], [5.987, 5.247, 8.478], [7.193, 0.003, 9.797], [5.488, 3.444, 6.965], [7.748, 3.181, 8.277], [10.701, 6.273, 10.592], [2.973, 10.723, 2.69], [7.745, 8.374, 0.482], [5.327, 7.664, 1.825], [0.973, 2.503, 6.343], [10.198, 6.384, 7.947], [10.309, 4.012, 9.195], [9.505, 2.129, 3.676], [7.425, 9.674, 5.565], [1.945, 4.603, 8.039], [8.543, 5.867, 4.313], [3.837, 5.755, 6.714], [2.107, 10.058, 0.013], [6.271, 7.426, 4.824], [8.435, 0.077, 1.972], [3.537, 2.402, 1.349], [9.684, 7.922, 5.367], [2.054, 4.679, 1.051], [1.617, 2.415, 10.403], [0.359, 10.269, 1.958], [1.116, 9.396, 4.279], [8.182, 3.57, 0.13], [7.379, 2.235, 5.561], [2.086, 7.554, 8.401], [1.523, 6.435, 2.851], [4.802, 4.699, 1.957], [5.957, 6.722, 10.437], [7.92, 8.624, 3.23], [1.025, 5.664, 5.788], [9.368, 9.65, 7.832], [5.61, 4.673, 4.759], [1.097, 1.138, 3.843], [3.158, 3.766, 5.287], [9.898, 1.804, 7.899], [8.319, 5.771, 9.573], [7.44, 6.018, 1.578], [3.119, 7.465, 0.394], [9.896, 0.148, 5.845], [6.356, 1.637, 0.927], [0.804, 0.401, 8.954], [9.497, 1.479, 10.551], [3.787, 4.022, 10.118], [9.875, 3.966, 5.892], [5.061, 1.369, 9.443], [5.094, 0.889, 6.749], [0.825, 3.732, 3.649], [5.092, 10.226, 0.375], [3.185, 8.233, 2.908], [4.935, 1.744, 4.052], [2.331, 7.892, 5.8], [10.054, 7.449, 2.323], [7.306, 3.454, 2.436], [10.856, 2.051, 1.63], [9.946, 9.674, 10.601], [3.612, 10.334, 8.345], [9.588, 4.564, 1.958]], "Si": [[8.049, 4.547, 1.448], [4.095, 5.066, 5.198], [1.974, 9.495, 5.708], [4.244, 0.937, 8.092], [0.201, 2.333, 3.216], [2.745, 3.366, 0.318], [9.94, 5.629, 9.341], [6.893, 6.446, 9.172], [5.898, 0.587, 10.6], [6.591, 7.263, 0.952], [6.668, 8.925, 4.355], [1.406, 10.575, 3.17], [6.845, 4.199, 7.505]]}}, "structure_relaxed_by_dft": {"cubic_cell_side_angstrom": 10.831, "positions_angstrom": {"Al": [[10.546, 0.117, 7.504], [8.989, 9.445, 6.02], [1.277, 3.89, 5.37], [2.147, 6.418, 7.052], [8.996, 7.37, 3.71], [4.19, 0.074, 4.062], [5.698, 2.078, 5.69], [6.877, 5.757, 4.919], [8.937, 2.758, 9.414], [2.275, 7.319, 4.125]], "Hf": [[3.651, 9.16, 1.251], [9.786, 5.886, 6.046], [9.292, 9.222, 1.584], [5.25, 2.863, 2.297], [0.506, 0.615, 0.134], [9.285, 2.13, 5.758], [3.518, 6.241, 1.907], [1.007, 2.716, 8.261], [8.208, 9.301, 9.41], [3.876, 4.123, 8.125], [0.282, 5.667, 1.551], [8.633, 1.943, 1.607], [2.025, 9.368, 8.941]], "O": [[3.133, 2.181, 7.988], [7.615, 5.224, 6.506], [5.461, 9.798, 3.714], [1.105, 9.813, 7.012], [7.2, 7.846, 8.438], [3.558, 6.069, 4.09], [3.155, 10.495, 5.392], [5.961, 5.236, 8.413], [7.195, 0.056, 9.769], [5.462, 3.409, 6.931], [7.701, 3.156, 8.278], [10.665, 6.27, 10.551], [2.962, 10.696, 2.69], [7.711, 8.365, 0.452], [5.297, 7.659, 1.814], [0.951, 2.391, 6.327], [10.148, 6.365, 7.907], [10.26, 4.001, 9.164], [9.506, 2.163, 3.672], [7.367, 9.636, 5.537], [1.909, 4.565, 7.953], [8.524, 5.815, 4.27], [3.847, 5.752, 6.694], [2.111, 10.053, 0.03], [6.264, 7.361, 4.777], [8.441, 0.088, 1.995], [3.543, 2.404, 1.356], [9.623, 7.909, 5.315], [2.055, 4.672, 1.045], [1.618, 2.41, 10.367], [0.359, 10.208, 1.961], [1.125, 9.342, 4.293], [8.126, 3.562, 0.132], [7.402, 2.278, 5.565], [2.061, 7.512, 8.394], [1.487, 6.432, 2.854], [4.806, 4.71, 1.931], [5.918, 6.693, 10.399], [7.87, 8.602, 3.188], [1.04, 5.739, 5.732], [9.334, 9.626, 7.786], [5.567, 4.611, 4.722], [1.084, 1.114, 3.852], [3.082, 3.757, 5.359], [9.849, 1.795, 7.888], [8.276, 5.761, 9.544], [7.424, 6.026, 1.579], [3.069, 7.468, 0.398], [9.86, 0.157, 5.804], [6.341, 1.648, 0.957], [0.803, 0.406, 8.926], [9.479, 1.493, 10.542], [3.765, 4.023, 10.056], [10.03, 3.983, 5.823], [5.023, 1.371, 9.445], [5.139, 0.853, 6.763], [0.877, 3.726, 3.639], [5.11, 10.193, 0.394], [3.161, 8.2, 2.919], [4.944, 1.732, 4.065], [2.404, 7.887, 5.806], [10.001, 7.415, 2.29], [7.286, 3.466, 2.458], [0.036, 2.034, 1.628], [9.917, 9.652, 10.549], [3.597, 10.278, 8.33], [9.566, 4.528, 1.934]], "Si": [[8.016, 4.547, 1.445], [4.055, 5.022, 5.186], [1.997, 9.472, 5.715], [4.239, 0.914, 8.08], [0.241, 2.335, 3.208], [2.751, 3.358, 0.312], [9.894, 5.615, 9.31], [6.85, 6.435, 9.123], [5.889, 0.605, 10.591], [6.56, 7.256, 0.936], [6.622, 8.878, 4.321], [1.397, 10.521, 3.178], [6.822, 4.162, 7.471]]}}, "run_times": ["melt and quench on the learned potential PET-MAD-S 1.6 (with VASP's single points, to correct its pressure), 6 runs (98 to 103 atoms): 5,758 to 7,038 s each on 4 vCPUs (AMD EPYC).", "r²SCAN+rVV10 relaxation in VASP, 6 runs (98 to 103 atoms): 233 to 736 s each on 16 vCPUs (AMD EPYC, Intel Xeon).", "r²SCAN response to a field in VASP, 4 runs (98 to 103 atoms): 1,355 to 2,813 s each on 16 vCPUs (AMD EPYC).", "r²SCAN+rVV10 force constants in VASP, 4 runs (98 to 103 atoms): 444 to 897 s each on 16 vCPUs (AMD EPYC, Intel Xeon).", "r²SCAN+rVV10 elastic constants in VASP, 6 runs (98 to 103 atoms): 907 to 1,389 s each on 16 vCPUs (AMD EPYC).", "HSE06 levels in VASP, 4 runs (98 to 103 atoms): 114 to 464 s each on 16 vCPUs (AMD EPYC, Intel Xeon).", "r²SCAN optical spectrum in VASP, 4 runs (98 to 103 atoms): 543 to 1,031 s each on 16 vCPUs (AMD EPYC, Intel Xeon)."]}